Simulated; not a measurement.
{"formula": "Ti8C3N4", "space_group": "C2/m", "property": "optical response and colour of a metal", "method": {"name": "r²SCAN", "program": "dft", "known_error": "In our tests on 21 metals, its reflectance near 633 nm missed the measured one by 4 percentage points in the median, but by 19 to 28 in copper, TiN and AuAl₂, and in an earlier test by 38 in VN."}, "notes": ["The spectrum is that of independent particles, without local fields or spin–orbit coupling. The free electrons' damping isn't calculated, but taken as 0.1 eV. The transitions between bands are smeared by 0.1 eV, and their lifetimes, which would smooth peaks and dips, are left out.", "A reflectance is a flat surface's at normal incidence, and the colour is that of its mirror reflection in daylight. They and ε are means over polarisations. The film is free-standing and has that mean ε, and the sunlight is AM1.5G. The sphere is far smaller than the wavelength, and a value for a range is a mean over photon energy. The dip is the lowest clear local minimum from 390 to 750 nm, and its place is only rough.", "The lowest plasmon is taken as the first energy at which ε₁ rises through zero with an ε₂ under 2, or under 5 if that zero is sharp. The strongest peak of energy loss can lie far higher. Over 8 eV ε₁ often grazes zero, so the plasmon can be many eV wide, and another zero could have counted. Its energy hasn't been tested against measurement."], "values": {"unscreened_plasma_energy_of_free_electrons_eV": 3.7, "least_unscreened_plasma_energy_over_polarisations_eV": 3.49, "polarisation_of_plasmon_and_onset": "in the direction in which the crystal conducts best", "lowest_plasmon_eV": 12.41, "interband_onset_eV": null, "reflectance_percent": {"450 nm": 39, "550 nm": 48, "633 nm": 54, "650 nm": 55}, "permittivity_at_633_nm": {"ε1": -2.5, "ε2": 18}, "dip_in_reflectance": {"wavelength_nm": 390, "reflectance_percent": 37}, "interband_ε2": {"0.5 eV": 59, "0.75 eV": 43, "1 eV": 33, "1.25 eV": 24, "1.5 eV": 22, "2 eV": 17, "3 eV": 11, "5 eV": 9.0}, "plasmonic_quality_−ε1/ε2_at_633_nm": 0.14, "colour_CIELAB": {"L*": 75, "a*": 5, "b*": 10, "C*": 11}, "sunlight_absorbed_by_an_opaque_piece_percent": 45, "daylight_through_a_10_nm_film_percent": 34, "width_of_hyperbolic_range_eV": 0.0, "absorption_of_a_small_sphere_in_water_um2_per_um3": {"400 to 700 nm": 18, "700 to 1350 nm": 5.9}, "mean_interband_ε2_from_800_to_2500_nm": 34}, "structure": {"cell": {"a": 8.531, "b": 8.537, "c": 6.026, "beta": 134.93}, "sites": [["Ti", "4g", 0, 0.2479, 0], ["Ti", "4h", 0, 0.2576, 0.5], ["Ti", "4i", 0.2574, 0, 0.4991], ["Ti", "4i", 0.2585, 0, 0.0147], ["C", "2a", 0, 0, 0], ["C", "4e", 0.25, 0.25, 0], ["N", "2b", 0, 0.5, 0], ["N", "2d", 0, 0.5, 0.5], ["N", "4f", 0.25, 0.25, 0.5]], "relaxed_in": "r²SCAN", "starting_structure": "a calculated one from the Alexandria database"}, "ground_state": {"method": "r²SCAN", "program": "dft", "energy_above_hull_meV_per_atom": 26, "magnetic_order": "none"}, "notes_on_the_results": {"notes": ["The free electrons' plasma energy is 3.70 eV (3.9 at 57° from c, 3.7 along b and 3.5 at 12° from a). The plasmon is given for light polarised in the direction in which the crystal conducts best. That polarisation's ε₁ first rises through zero at 2.30 eV, but with an ε₂ of 9.4 that is too damped to count as a plasmon. The lowest zero that is sharp, or has little loss, is the plasmon at 12.41 eV.", "Up to 8 eV, the mean ε₂ of the transitions between bands has a local peak of 10 at 5.6 eV. For light polarised in the direction in which the crystal conducts best, the ε₂ of the transitions between bands is already over 1 at 0.3 eV, the lowest energy that is looked at, so no onset is given. A clear window, in which it stays under 1 just above the plasmon, is looked for only where the plasmon lies under 5 eV.", "At 633 nm, depending on the polarisation, the reflectance runs from 50 to 57%, a contrast of 7 points.", "The absorption of a small sphere of it in water has no strong, clear peak between 0.5 and 5 eV, but rises to 40 μm² per μm³ by 5 eV. The sphere's plasmon needs ε₁ near −3.5 and a small ε₂.", "From 1.40 eV to 1.70 eV, ε₁ is negative for one polarisation and positive for another, and that is the widest of several such stretches. But to count as hyperbolic it has to be larger in size than ε₂ in both, and no such range is 0.05 eV wide. Within that stretch it comes nearest at 1.57 eV, where ε is −2.0 + 21i nearly perpendicular to the ab plane and 2.4 + 25i at 9° from a."]}, "run_times": {"this_property": ["r²SCAN single point with independent-particle optics (15 atoms, 7×7×7 k-mesh, 93 empty bands): 34 min on 16 vCPUs (AMD EPYC)."]}}